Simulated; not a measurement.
{"formula": "CoNi4Pt7", "space_group": "P-1", "property": "orbital make-up of the electronic states", "method": {"name": "r²SCAN, with Löwdin's projections of the states", "program": "our DFT code", "known_error": "In our tests on 61 crystals, our DFT code and VASP agreed within 0.05 eV on a centre and 1 point on a share nine times in ten, but another choice of orbitals often changes a share by 10 to 60% of itself, and typically moves a centre by 0.1 eV, or by 0.3 for an early metal's d and 0.7 for a metal's p."}, "notes": ["Our DFT code projects the states on free atoms' orbitals, made orthogonal by Löwdin's method, and our own script averages over energy, so counts and shares are approximate.", "A shell's centre is the mean energy of the middle 80% of its filled states, over all its element's atoms, and its marks are the means around their 10% and 90% points. Its count includes its share of the bonds, so a formally empty shell has one too.", "Energies are from the Fermi level, and states are counted down to −12 eV. A shell may have gaps between its marks, so its centre is a mean and needn't be a level. Weight in a distant band can pull a mark far out, and the centre too.", "Densities of states are of both spins, and are converged to about 5%, except beside narrow peaks and in dips. Those at the Fermi level are averaged over about 0.1 eV, so beside a steep edge they take in its tail.", "The rest of the states lies in shells that aren't named, such as most elements' outer s, or in no orbital, as between the atoms. Most metals' empty p shells aren't projected on, so their neighbours' counts and shares take in part of that weight.", "These states are calculated without spin–orbit coupling, which would split Pt 5d.", "The remaining notes are on the crystal's structure and ground state.", "r²SCAN puts the magnetic metals Cr, Fe and Co too low in energy beside many of their compounds, so one that has been made can seem unstable, most of all where that element is among its competing phases.", "r²SCAN can give a metal moments that are too large, or that the real one lacks, and can choose the wrong order."], "values": {"filled_shells": {"Co 3d": {"electrons_per_atom": 7.6, "centre_eV": -2.68, "lower_mark_eV": -5.1, "upper_mark_eV": -0.6}, "Ni 3d": {"electrons_per_atom": 8.7, "centre_eV": -2.1, "lower_mark_eV": -4.3, "upper_mark_eV": -0.6}, "Pt 5d": {"electrons_per_atom": 9.0, "centre_eV": -3.72, "lower_mark_eV": -6.2, "upper_mark_eV": -0.9}}, "states_at_the_fermi_level_per_eV_per_atom": 0.91, "mean_states_per_eV_per_atom_in_ranges_from_the_fermi_level": {"−1.5 to 0 eV": 1.43, "−0.3 to 0 eV": 0.95, "0 to 0.3 eV": 0.97, "0 to 1.5 eV": 0.67}, "shares_at_the_fermi_level_percent": {"Ni 3d": 44, "Pt 5d": 40, "Co 3d": 8, "the rest": 8}, "states_at_the_fermi_level_per_eV_per_atom_of_its_element": {"Co 3d": 0.88, "Ni 3d": 1.2, "Pt 5d": 0.63}}, "structure": {"cell": {"a": 4.676, "b": 5.344, "c": 7.074, "alpha": 78, "beta": 71.4, "gamma": 89.35}, "sites": [["Co", "1a", 0, 0, 0], ["Ni", "2i", 0.1684, 0.4157, 0.3351], ["Ni", "2i", 0.336, 0.8357, 0.6667], ["Pt", "1c", 0, 0.5, 0], ["Pt", "2i", 0.1659, 0.9165, 0.3405], ["Pt", "2i", 0.3232, 0.3342, 0.6631], ["Pt", "2i", 0.4931, 0.7506, 0.998]], "relaxed_in": "r²SCAN", "starting_structure": "a calculated one from the Alexandria database"}, "ground_state": {"method": "r²SCAN", "program": "our DFT code", "energy_above_hull_meV_per_atom": 45, "magnetic_order": "ferromagnetic"}, "notes_on_the_results": {"notes": ["Within 1.5 eV of the Fermi level the density of states, per eV and atom and averaged over about 0.1 eV, is highest (2.03) at the lower end of that range. Within 1.5 eV of the Fermi level it is lowest (0.30) at the upper end of that range."]}, "run_times": {"this_property": ["Our DFT code, r²SCAN single point with density of states (12 atoms, 336 k-points, 1,950-point k-mesh for the density of states, spin-polarised): 10 min on 16 vCPUs (Intel Xeon)."]}}